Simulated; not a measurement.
{"title": "HF breaking the last Si–Si back bond of (*Si)SiF₃, on Si(111), with one H on each top Si atom", "sort": "cleavage of the last back bond", "process": "chemical etching, by neutral molecules or atoms in a vacuum, with no ions, light or solvent", "equation": "(*Si)SiF₃ + HF(g) → *SiH + SiF₄(g)", "notation": "A star marks an atom that is bound to the rest of the solid, a dot a dangling bond, and (g) one molecule or atom in the gas.", "surface": "Si(111), with one H on each top Si atom. In place of one H, a further Si atom with F, F and F was bound to the surface.", "molecules": ["HF, hydrogen fluoride"], "series": [{"series": "A molecule breaks one of a surface atom's bonds (the proton's relay: none; the surface: Si(111), with one H on each top Si atom; the site: 1; the bond: to *Si (a back bond); the atom's end groups: F₃; the atom's bonds to the solid: 1; the added atom: Si)", "what_changes": "the etchant", "here": "HF"}, {"series": "A molecule breaks one of a surface atom's bonds (the etchant: HF; the surface: Si(111), with one H on each top Si atom; the site: 1; the bond: to *Si (a back bond); the atom's end groups: F₃; the atom's bonds to the solid: 1; the added atom: Si)", "what_changes": "the proton's relay", "here": "none"}, {"series": "A molecule breaks one of a surface atom's bonds (the etchant: HF; the proton's relay: none; the surface: Si(111), with one H on each top Si atom; the site: 1; the bond: to *Si (a back bond); the atom's bonds to the solid: 1; the added atom: Si)", "what_changes": "the atom's end groups", "here": "F₃"}, {"series": "A molecule breaks one of a surface atom's bonds (the etchant: HX; the proton's relay: none; the surface: Si(111), with one H on each top Si atom; the site: 1; the bond: to *Si (a back bond); the atom's end groups: X₃; the atom's bonds to the solid: 1; the added atom: Si)", "what_changes": "the halogen X", "here": "F"}], "method": {"slab": "The slab was cut from the bulk crystal, with 3 bilayers and an H-capped back. The lowest bilayer and its H are held. For this record DFT relaxed all but the 27 held atoms of the slab's 75 (Si₅₅H₁₇F₃), in a periodic cell of 11.53 by 11.53 Å at 120° (1.15 nm²) that is 27.5 Å high.", "dft": "Plane-wave PAW DFT, with a cutoff of 570 eV (around which the plane waves fade out), a 2×2 mesh of k-points shifted from Γ by 0.5 and 0.5 of a step, Gaussian smearing of 0.01 eV and a dipole correction. Each gas is one molecule in a box, at the same cutoff. Structures were converged on r²SCAN+rVV10's own forces, to 0.03 eV/Å unless a doubt says otherwise, by our optimiser, in which a learned potential only chooses the next point. Each energy is then a single point with a search for lower electronic states, magnetic ones included. The values in HSE06-D3(BJ), rev-vdW-DF2, RPBE and ωB97M-V are such single points on r²SCAN+rVV10's structures, and not those methods' own minima or saddles. RPBE has no dispersion term, so can put a state that dispersion binds, as it does a large adsorbed molecule, far too high.", "search": "Paths were searched with the potential PET-MAD (PET-MAD-S 1.6, learned from r²SCAN without spin), with D3(BJ) added. From 1 choice of reacting atoms it relaxed 107 poses with the bonds half made, tried to climb from 13 of them to saddles, and drove the bonds from 10 other starts, and found 22 paths, repeats included. 3 of the lowest paths were then tried in DFT. The record gives one that runs downhill from the gas if there is one, and otherwise the lowest, preferring those without side reactions. Each saddle has a negative curvature in DFT, and was followed down on both sides. A lower path, or another reaction altogether, may exist. Any barrier between the gas and the path's start wasn't searched for in DFT. Beside those counts, a second search from 28 new starts, with another learned potential, offered DFT one further path. The lowest product was also sought by a second search, from new starts.", "clusters": "A value “on a cluster” is the slab's in ωB97M-V, plus the named method's less ωB97M-V's on H10F4Si5, which is cut from each structure around the reacting atoms, with H on its 9 cut bonds. A gas is its own cluster. Those runs are the DFT code's, all-electron and scalar-relativistic, with the functionals in x2c-TZVPPall with added diffuse functions, and with no counterpoise correction. CCSD(T) is on restricted Hartree–Fock orbitals, with a frozen core and frozen natural orbitals, in x2c-TZVPPall, and MP2 adds the step to x2c-QZVPPall with diffuse functions, without extrapolating. Whatever the cluster leaves out, such as most of a molecule's binding by dispersion, stays the hybrid's. As a test of the cut, the change from r²SCAN+rVV10 to ωB97M-V in the barrier differs by 0.01 eV between cluster and slab, or 1% of that value.", "zero_point_terms": "They are harmonic, from the vibrations of 10 atoms at and around the reacting bonds, with all the others held.", "warnings": "The optimiser's points go through the program's interface for dynamics, which can warn of a trajectory's energy whenever the search jumps to an unrelated structure. A real change of electronic state at a given structure shows against its single point, and is then listed as a doubt."}, "known_errors": ["Where 17 saddles from the same search were set against experiments, mostly for small molecules on silicon and metals, r²SCAN+rVV10's energy from the gas was off by 0.38 eV on average (70% of their mean size), and too low in 16. Against seven measured activation energies of eliminations from silanes, halodisilanes and germanes in the gas, r²SCAN+rVV10 with zero-point terms was off by 0.18 eV on average (8%), and missed our mark on the changes between like reactions (0.28 eV off, or about 100% of their mean size). On those molecules ωB97M-V (7%) and CCSD(T) (5%) met our marks. The highest step of one atom's removal didn't predict the measured activation energies of eight whole etches of Si and SiO₂, and missed our mark. Three of those, all by halogens or their atoms, had a stage for which no path to a stable product was found, and the other five were off by 0.8 eV on average (about 80%).", "In a random 44 steps with a whole barrier, a harder search from another seed moved that by a mean 0.04 eV (3%), and lowered no highest saddle by over 0.05 eV, but in two it found only a barrier 0.3 or 0.5 eV (5 or 48%) higher. Of eight with a partial or stray path, it lowered one by 1.05 eV (75% of those barriers' mean). Of 11 with no barrier, it gave a saddle in one. ", "Energies are electronic ones, extrapolated to no smearing, with no zero-point, thermal or entropy terms and no spin–orbit coupling. They hold for this slab and coverage, and the slab's size wasn't varied for this case."], "reacting_bonds": {"mechanism_searched": "The reacting Si atom gains F, and the Si atom from which it parts gains H.", "site_and_mechanism": "directly", "bonds_to_form": ["Si72–F76", "Si46–H77"], "bonds_to_break": ["F76–H77", "Si72–Si46"]}, "outcome": "One saddle was found on the path.", "values": [{"quantity": "barrier", "definition": "The energy of the saddle less that of the path's start.", "eV": {"r²SCAN+rVV10": 1.41, "CCSD(T) on a cluster": 1.8, "HSE06-D3(BJ)": 1.63, "rev-vdW-DF2": 1.46, "RPBE": 1.67, "ωB97M-V": 1.66}, "agreement": "The slab's 4 methods with dispersion span 0.25 eV, or 18% of r²SCAN+rVV10's value.", "zero_point_term_to_add_eV": {"r²SCAN+rVV10": -0.12}}, {"quantity": "saddle's energy from the gas", "definition": "The energy of the saddle less that of the reactants apart. It's negative where the saddle lies below the gas's level.", "eV": {"r²SCAN+rVV10": 1.18, "CCSD(T) on a cluster": 1.6, "HSE06-D3(BJ)": 1.44, "rev-vdW-DF2": 1.26, "RPBE": 1.64, "ωB97M-V": 1.46}, "agreement": "The slab's 4 methods with dispersion agree on the sign, and span 0.28 eV, or 24% of r²SCAN+rVV10's value. RPBE, without dispersion, has the same sign as r²SCAN+rVV10.", "zero_point_term_to_add_eV": {"r²SCAN+rVV10": -0.06}}, {"quantity": "reverse barrier", "definition": "The energy of the saddle less that of the path's end.", "eV": {"r²SCAN+rVV10": 2.55, "CCSD(T) on a cluster": 3.01, "HSE06-D3(BJ)": 2.58, "rev-vdW-DF2": 2.45, "RPBE": 2.85, "ωB97M-V": 2.8}, "agreement": "The slab's 4 methods with dispersion span 0.35 eV, or 14% of r²SCAN+rVV10's value.", "zero_point_term_to_add_eV": {"r²SCAN+rVV10": -0.09}}, {"quantity": "adsorption energy", "definition": "The energy of the path's start less that of the reactants apart. It's negative where the gas binds, before it reacts. Only places near the reacting sites were searched.", "eV": {"r²SCAN+rVV10": -0.23, "CCSD(T) on a cluster": -0.2, "HSE06-D3(BJ)": -0.2, "rev-vdW-DF2": -0.2, "RPBE": -0.03, "ωB97M-V": -0.21}, "agreement": "The slab's 4 methods with dispersion agree on the sign, and span 0.03 eV, or 13% of r²SCAN+rVV10's value.", "zero_point_term_to_add_eV": {"r²SCAN+rVV10": 0.06}}, {"quantity": "reaction energy", "definition": "The energy of the products apart less that of the reactants apart. It's negative where the step releases energy. The surface after was relaxed from this path's end, and may not be in its lowest form.", "eV": {"r²SCAN+rVV10": -1.26, "CCSD(T) on a cluster": -1.29, "HSE06-D3(BJ)": -0.99, "rev-vdW-DF2": -1.09, "RPBE": -1.27, "ωB97M-V": -1.23}, "agreement": "The slab's 4 methods with dispersion agree on the sign, and span 0.27 eV, or 21% of r²SCAN+rVV10's value. RPBE, without dispersion, has the same sign as r²SCAN+rVV10.", "zero_point_term_to_add_eV": {"r²SCAN+rVV10": 0.02}}, {"quantity": "reaction energy before anything leaves", "definition": "The energy of the path's end less that of the reactants apart.", "eV": {"r²SCAN+rVV10": -1.37, "CCSD(T) on a cluster": -1.41, "HSE06-D3(BJ)": -1.14, "rev-vdW-DF2": -1.19, "RPBE": -1.22, "ωB97M-V": -1.35}, "agreement": "The slab's 4 methods with dispersion agree on the sign, and span 0.23 eV, or 17% of r²SCAN+rVV10's value. RPBE, without dispersion, has the same sign as r²SCAN+rVV10.", "zero_point_term_to_add_eV": {"r²SCAN+rVV10": 0.03}}, {"quantity": "desorption energy of what leaves", "definition": "The energy of the products apart less that of the path's end. It includes the surface's relaxation afterwards, and no barrier to it was searched for.", "eV": {"r²SCAN+rVV10": 0.1, "CCSD(T) on a cluster": 0.11, "HSE06-D3(BJ)": 0.15, "rev-vdW-DF2": 0.1, "RPBE": -0.05, "ωB97M-V": 0.12}, "agreement": "The slab's 4 methods with dispersion agree on the sign, and span 0.05 eV. RPBE, without dispersion, has the opposite sign to r²SCAN+rVV10.", "zero_point_term_to_add_eV": {"r²SCAN+rVV10": -0.01}}], "rate_constants": {"about": "log₁₀ of rates in s⁻¹ over one saddle at one site, by harmonic transition-state theory. Each takes its method's energies, and r²SCAN+rVV10's quantum vibrations of the atoms that the zero-point terms cover, with those under 50 cm⁻¹ raised to that. The spread is that of the methods with dispersion. It isn't the whole error, since tunnelling, other paths, anharmonic motion and the other atoms' entropy are left out. None is given where a barrier is too low for the theory, or from a molecule that the method binds by under 3kT. They haven't been checked against measurements, and aren't rates of growth or etching.", "tables": [{"of": "From the gas over the saddle. It's for a free site and an ideal gas at 1 Torr, and holds while adsorbed molecules mostly desorb again. None is given where they would mostly fill the site.", "rates": [{"celsius": 25, "log10_per_second": {"r²SCAN+rVV10": -16.1, "CCSD(T) on a cluster": -23.2, "HSE06-D3(BJ)": -20.4, "rev-vdW-DF2": -17.4, "RPBE": -23.8, "ωB97M-V": -20.7}, "spread_in_decades": 7.1}, {"celsius": 250, "log10_per_second": {"r²SCAN+rVV10": -8.1, "CCSD(T) on a cluster": -12.2, "HSE06-D3(BJ)": -10.6, "rev-vdW-DF2": -8.9, "RPBE": -12.5, "ωB97M-V": -10.8}, "spread_in_decades": 4.1}, {"celsius": 600, "log10_per_second": {"r²SCAN+rVV10": -3.8, "CCSD(T) on a cluster": -6.2, "HSE06-D3(BJ)": -5.3, "rev-vdW-DF2": -4.3, "RPBE": -6.4, "ωB97M-V": -5.4}, "spread_in_decades": 2.4}]}, {"of": "From the path's start over the saddle. The molecule can desorb instead, so this doesn't rank gases by how readily they react.", "rates": [{"celsius": 25, "log10_per_second": {"r²SCAN+rVV10": -10.2, "CCSD(T) on a cluster": -16.9, "HSE06-D3(BJ)": -14.0, "rev-vdW-DF2": -11.0, "RPBE": null, "ωB97M-V": -14.5}, "spread_in_decades": 6.7}, {"celsius": 250, "log10_per_second": {"r²SCAN+rVV10": -1.0, "CCSD(T) on a cluster": -4.8, "HSE06-D3(BJ)": -3.2, "rev-vdW-DF2": -1.5, "RPBE": null, "ωB97M-V": -3.5}, "spread_in_decades": 3.8}]}, {"of": "Backwards from the path's end over the saddle. The molecule can desorb instead, so this doesn't rank gases by how readily they react.", "rates": [{"celsius": 25, "log10_per_second": {"r²SCAN+rVV10": -29.5, "CCSD(T) on a cluster": -37.3, "HSE06-D3(BJ)": -30.0, "rev-vdW-DF2": -27.9, "RPBE": null, "ωB97M-V": -33.9}, "spread_in_decades": 9.4}, {"celsius": 250, "log10_per_second": {"r²SCAN+rVV10": null, "CCSD(T) on a cluster": null, "HSE06-D3(BJ)": -11.9, "rev-vdW-DF2": null, "RPBE": null, "ωB97M-V": null}}]}]}, "notes": ["A separate search over sites and conformers found no product of this equation alone that lies more than 0.05 eV below this path's."], "states": {"about": "All of these are r²SCAN+rVV10's, unless a key names another method. An atom's number is its place in the cell, and a bonded neighbour is any atom within about 1.3 times the sum of the covalent radii, which at a saddle can be a mere contact. Energies count from the surface before the step, with any arriving gas far away. An imaginary wavenumber is from DFT's curvature along a direction that the optimiser's model gave, so its size is a lower limit. Stiff vibrations are the harmonic ones above 1300 cm⁻¹, of the atoms around the reacting bonds alone. Bader's charges are left out where their basins were doubtful, and on a slab with covalent bonds between like atoms, where their signs can mislead. Löwdin's are on another scale, and are too positive by the electrons that their orbitals miss, as their mean shows. A slab's gap and edges are those of the whole thin slab at its k-points, surface states and underside included, so they aren't the material's own. Those points omit Γ, so they can overstate even the slab's gap, and serve only to compare states. Where a molecule has no bound empty level, its LUMO is a state of its box. The dipole is the whole cell's, and is positive where its positive end is on top.", "in_order": [{"state": "the surface before the step", "is": "a minimum", "lengths_Å": {"Si72–Si46": 2.32}, "bonded_neighbours_Å": {"Si46": "Si72 2.32, Si37 2.35, Si45 2.35, Si43 2.35", "Si72": "F75 1.58, F73 1.58, F74 1.58, Si46 2.32"}, "loewdin_charges_e": {"Si46": -0.08, "Si72": 1.71, "mean of all atoms": 0.04}, "gap_eV": {"r²SCAN+rVV10": 1.42, "HSE06-D3(BJ)": 1.85}, "band_edges_from_the_vacuum_eV": {"r²SCAN+rVV10": {"highest_filled": -5.47, "lowest_empty": -4.05}, "HSE06-D3(BJ)": {"highest_filled": -5.73, "lowest_empty": -3.88}}, "dipole_e_Å": -0.27}, {"state": "the arriving gas", "is": "a molecule of HF", "lengths_Å": {"F76–H77": 0.92}, "stiff_vibrations_per_cm": [4095], "bonded_neighbours_Å": {"F76": "H77 0.92", "H77": "F76 0.92"}, "loewdin_charges_e": {"F76": -0.46, "H77": 0.53, "mean of all atoms": 0.04}, "homo_lumo_gap_eV": {"r²SCAN+rVV10": 9.73, "HSE06-D3(BJ)": 10.74}}, {"state": "the path's start", "is": "a minimum", "energy_eV": -0.23, "lengths_Å": {"Si72–F76": 3.88, "Si46–H77": 4.41, "F76–H77": 0.93, "Si72–Si46": 2.32}, "stiff_vibrations_per_cm": [3927], "bonded_neighbours_Å": {"Si46": "Si72 2.32, Si45 2.35, Si37 2.35, Si43 2.35", "Si72": "F75 1.58, F74 1.58, F73 1.60, Si46 2.32", "F76": "H77 0.93", "H77": "F76 0.93"}, "loewdin_charges_e": {"Si46": -0.08, "Si72": 1.69, "F76": -0.47, "H77": 0.5, "mean of all atoms": 0.04}, "gap_eV": {"r²SCAN+rVV10": 1.42, "HSE06-D3(BJ)": 1.85}, "dipole_e_Å": -0.33}, {"state": "the saddle", "is": "a saddle", "energy_eV": 1.18, "lengths_Å": {"Si72–F76": 1.86, "Si46–H77": 1.8, "F76–H77": 1.2, "Si72–Si46": 2.58}, "angles_deg": {"H77–F76–Si72": 68, "Si46–Si72–F76": 82, "F76–H77–Si46": 165, "Si72–Si46–H77": 44}, "imaginary_wavenumber_per_cm": 967, "stiff_vibrations_per_cm": [1382], "bonded_neighbours_Å": {"Si46": "H77 1.80, Si45 2.35, Si43 2.35, Si37 2.37, Si72 2.58", "Si72": "F73 1.58, F74 1.58, F75 1.61, F76 1.86, H77 1.81, Si46 2.58", "F76": "H77 1.20, Si72 1.86", "H77": "F76 1.20, Si46 1.80, Si72 1.81"}, "loewdin_charges_e": {"Si46": -0.04, "Si72": 1.86, "F76": -0.43, "H77": 0.27, "mean of all atoms": 0.04}, "gap_eV": {"r²SCAN+rVV10": 1.43, "HSE06-D3(BJ)": 1.85}, "dipole_e_Å": -0.4}, {"state": "the path's end", "is": "a minimum", "energy_eV": -1.37, "lengths_Å": {"Si72–F76": 1.56, "Si46–H77": 1.49, "F76–H77": 2.62, "Si72–Si46": 4.75}, "stiff_vibrations_per_cm": [2175], "bonded_neighbours_Å": {"Si46": "H77 1.49, Si37 2.34, Si45 2.35, Si43 2.35", "Si72": "F76 1.56, F73 1.56, F74 1.56, F75 1.56", "F76": "Si72 1.56", "H77": "Si46 1.49"}, "loewdin_charges_e": {"Si46": 0.15, "Si72": 2.18, "F76": -0.47, "H77": -0.06, "mean of all atoms": 0.04}, "gap_eV": {"r²SCAN+rVV10": 1.42, "HSE06-D3(BJ)": 1.85}, "dipole_e_Å": 0.01}, {"state": "the surface after the step", "is": "a minimum", "lengths_Å": {"Si46–H77": 1.5}, "stiff_vibrations_per_cm": [2146], "bonded_neighbours_Å": {"Si46": "H77 1.50, Si37 2.35, Si45 2.35, Si43 2.35", "H77": "Si46 1.50"}, "loewdin_charges_e": {"Si46": 0.15, "H77": -0.05, "mean of all atoms": 0.04}, "gap_eV": {"r²SCAN+rVV10": 1.42, "HSE06-D3(BJ)": 1.85}, "band_edges_from_the_vacuum_eV": {"r²SCAN+rVV10": {"highest_filled": -5.04, "lowest_empty": -3.62}, "HSE06-D3(BJ)": {"highest_filled": -5.27, "lowest_empty": -3.43}}, "dipole_e_Å": 0.0}, {"state": "the leaving gas", "is": "a molecule of SiF₄", "lengths_Å": {"Si72–F76": 1.56}, "bonded_neighbours_Å": {"Si72": "F75 1.56, F76 1.56, F74 1.56, F73 1.56", "F76": "Si72 1.56"}, "loewdin_charges_e": {"Si72": 2.19, "F76": -0.47, "mean of all atoms": 0.06}, "homo_lumo_gap_eV": {"r²SCAN+rVV10": 10.51, "HSE06-D3(BJ)": 11.53}}]}, "structures": {"about": "Positions in Å of the reacting groups and the atoms that hold them, with the vacuum along +z. The minima and saddles are r²SCAN+rVV10's. The slab is periodic in its plane, so two bonded atoms may be printed a cell apart.", "the path's start": "Si37 5.79 5.56 13.77; Si43 1.91 5.56 13.77; Si45 3.84 2.20 13.77; Si46 3.85 4.44 14.48; Si72 3.85 4.50 16.80; F73 5.30 4.28 17.42; F74 3.39 5.90 17.37; F75 2.93 3.40 17.46; F76 7.17 6.28 17.75; H77 6.59 5.55 17.76", "the saddle": "Si37 5.78 5.56 13.74; Si43 1.90 5.56 13.79; Si45 3.85 2.19 13.79; Si46 3.84 4.43 14.50; Si72 3.50 4.24 17.05; F73 4.18 3.08 17.87; F74 2.84 5.40 17.88; F75 2.16 3.46 16.61; F76 5.11 5.17 17.08; H77 4.75 4.95 15.95", "the path's end": "Si37 5.77 5.55 13.76; Si43 1.92 5.55 13.77; Si45 3.85 2.22 13.77; Si46 3.85 4.44 14.52; Si72 2.72 3.68 19.07; F73 3.09 2.43 19.93; F74 1.85 4.66 19.93; F75 1.91 3.23 17.82; F76 4.02 4.41 18.63; H77 3.86 4.45 16.01"}, "run_times": ["relaxations with the learned potential PET-MAD and D3(BJ) (75 atoms): 60 s on 8 vCPUs (AMD EPYC).", "r²SCAN+rVV10 relaxation, with the learned potential PET-MAD choosing the steps, 9 runs (72 to 77 atoms): 26 to 115 s each on 16 vCPUs (AMD EPYC, Intel Xeon).", "r²SCAN+rVV10 single point, with a search for lower electronic states, 12 runs (72 to 77 atoms): 44 to 120 s each on 16 vCPUs (AMD EPYC, Intel Xeon).", "search for the step's paths with the learned potential PET-MAD and D3(BJ) (77 atoms): 1,258 s on 16 vCPUs (AMD EPYC).", "starts for a second search with the learned potential PET-MAD and D3(BJ) (77 atoms): 137 s on 8 vCPUs (Intel Xeon).", "searches for saddles and their ends with a learned potential, and not DFT (77 atoms): 69 s on one shared H100.", "single points on a second search's paths with the learned potential PET-MAD and D3(BJ) (77 atoms): 39 s on 4 vCPUs (Intel Xeon).", "r²SCAN+rVV10 relaxation of a molecule in the DFT code, with the learned potential PET-MAD choosing the steps, 3 runs (2 to 5 atoms): 11 to 31 s each on 8 vCPUs (AMD EPYC, Intel Xeon).", "r²SCAN+rVV10 single point of a molecule in the DFT code, with a search for lower electronic states, 3 runs (2 to 5 atoms): 17 to 21 s each on 8 vCPUs (AMD EPYC).", "r²SCAN+rVV10 search for saddles and their ends in the DFT code, with the learned potential PET-MAD choosing the steps (77 atoms): 743 s on 16 vCPUs (AMD EPYC).", "search for the lowest product with the learned potential PET-MAD and D3(BJ) (77 atoms): 77 s on 16 vCPUs (AMD EPYC).", "first guesses at the step's saddles with the learned potential PET-MAD and D3(BJ) (77 atoms): 177 s on 16 vCPUs (Intel Xeon).", "relaxations with a learned potential, and not DFT (72 atoms): 13 s on one shared H100.", "checks of the proposed structures with the learned potential PET-MAD and D3(BJ) (77 atoms): 18 s on 8 vCPUs (Intel Xeon).", "rev-vdW-DF2 single point of a molecule in the DFT code, with a search for lower electronic states, 2 runs (2 to 5 atoms): 9 to 17 s each on 8 vCPUs (AMD EPYC).", "RPBE single point of a molecule in the DFT code, with a search for lower electronic states, 2 runs (2 to 5 atoms): 6 to 10 s each on 8 vCPUs (AMD EPYC).", "HSE06-D3(BJ) single point of a molecule in the DFT code, with a search for lower electronic states, 2 runs (2 to 5 atoms): 12 to 16 s each on 8 vCPUs (AMD EPYC).", "ωB97M-V single point of a molecule in the DFT code, with a search for lower electronic states, 2 runs (2 to 5 atoms): 30 to 40 s each on 8 vCPUs (AMD EPYC).", "rev-vdW-DF2 single point, with a search for lower electronic states (75 atoms): 37 s on 16 vCPUs (AMD EPYC).", "RPBE single point, with a search for lower electronic states (75 atoms): 41 s on 16 vCPUs (AMD EPYC).", "HSE06-D3(BJ) single point, with a search for lower electronic states (75 atoms): 17 s on one H100.", "ωB97M-V single point, with a search for lower electronic states (75 atoms): 51 s on one H100.", "rev-vdW-DF2 single points on 4 structures in the DFT code, with a search for lower electronic states (77 atoms): 215 s on 16 vCPUs (Intel Xeon).", "RPBE single points on 4 structures in the DFT code, with a search for lower electronic states (77 atoms): 158 s on 16 vCPUs (Intel Xeon).", "HSE06-D3(BJ) single points on 4 structures in the DFT code, with a search for lower electronic states (77 atoms): 51 s on one H200.", "ωB97M-V single points on 4 structures in the DFT code, with a search for lower electronic states (77 atoms): 165 s on one H200.", "r²SCAN+rVV10 force constants by finite differences in the DFT code, 5 runs (72 to 77 atoms): 227 to 581 s each on 16 vCPUs (AMD EPYC, Intel Xeon).", "r²SCAN+rVV10 force constants by finite differences in the DFT code, 2 runs (2 to 5 atoms): 25 to 86 s each on 8 vCPUs (AMD EPYC).", "single points of a molecule or a capped cluster in HSE06-D3(BJ), ωB97M-V, r²SCAN+rVV10, in a triple-zeta basis, in the DFT code, 7 runs (2 to 19 atoms): 3 to 14 s each on 8 vCPUs (AMD EPYC).", "CCSD(T) of a molecule or a capped cluster in a triple-zeta basis, with MP2 in a quadruple-zeta one, in the DFT code, 4 runs (17 to 19 atoms): 46 to 113 s each on 16 vCPUs (AMD EPYC).", "CCSD(T) of a molecule or a capped cluster in a triple-zeta basis, with MP2 in a quadruple-zeta one, in the DFT code, 3 runs (2 to 14 atoms): 4 to 39 s each on 8 vCPUs (AMD EPYC)."]}